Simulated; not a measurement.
{"formula": "V2OF5", "space_group": "P1", "property": "spontaneous polarisation and its reversal", "method": {"name": "r²SCAN+U (U = 1 eV on V), with a search for a non-polar structure from which the Berry phase could be followed, at 0 K", "program": "The DFT code, with our own scripts for that search", "known_error": "The error of these figures isn't known, since our tests against measurement counted no such run."}, "notes": ["Of two far references that were found, DFT was given only the one that a learned potential, PET-OMat, chose after relaxing each itself. No value here is the potential's.", "References were sought only in the crystal's primitive cell. An antipolar order that needs a larger cell wasn't tried, and could lie far lower, even below the crystal.", "The search can miss a real ferroelectric, as in our tests it did NaNO₂, which reverses by turning its groups.", "The remaining notes are on the crystal's structure and ground state.", "In our tests on five chlorides and bromides, the gap in r²SCAN with a U was up to 1.5 eV too narrow. We have tested no fluoride, whose gap may be several eV too narrow.", "r²SCAN+U can choose the wrong magnetic order, or give one to a crystal that really has none."], "caution": "Some of these results are doubtful; see the notes after them.", "values": {"spontaneous_polarisation_μC_per_cm2": null, "switching_barrier_upper_bound_meV_per_atom": null, "polar_well_depth_upper_bound_meV_per_atom": null, "ideal_switching_field_upper_bound_MV_per_cm": null}, "structure": {"cell": {"a": 5.137, "b": 5.326, "c": 12.572, "alpha": 88.12, "beta": 89.51, "gamma": 61.28}, "sites": [["V", "1a", 0, 0, 0], ["V", "1a", 0.0073, 0.0062, 0.4883], ["V", "1a", 0.2976, 0.3724, 0.1596], ["V", "1a", 0.3248, 0.3466, 0.6648], ["V", "1a", 0.6417, 0.6897, 0.333], ["V", "1a", 0.6885, 0.6628, 0.821], ["O", "1a", 0.0941, 0.656, 0.0844], ["O", "1a", 0.2467, 0.8818, 0.3903], ["O", "1a", 0.9312, 0.5388, 0.7254], ["F", "1a", 0.064, 0.4758, 0.2861], ["F", "1a", 0.1288, 0.1323, 0.1195], ["F", "1a", 0.1874, 0.2234, 0.5468], ["F", "1a", 0.2582, 0.685, 0.5854], ["F", "1a", 0.387, 0.8237, 0.9413], ["F", "1a", 0.3938, 0.0069, 0.7453], ["F", "1a", 0.4619, 0.4734, 0.7838], ["F", "1a", 0.542, 0.5281, 0.2167], ["F", "1a", 0.5826, 0.0137, 0.2486], ["F", "1a", 0.6034, 0.1868, 0.0534], ["F", "1a", 0.7106, 0.3528, 0.4174], ["F", "1a", 0.7364, 0.1431, 0.6116], ["F", "1a", 0.7777, 0.8183, 0.4513], ["F", "1a", 0.8486, 0.8959, 0.8807], ["F", "1a", 0.9141, 0.3657, 0.9243]], "relaxed_in": "r²SCAN+U (U = 1 eV on V)", "starting_structure": "a calculated one from the Materials Project"}, "ground_state": {"method": "r²SCAN+U", "program": "dft", "energy_above_hull_meV_per_atom": 0, "magnetic_order": "ferromagnetic", "kind_of_order_is_decided_in_this_method": false}, "notes_on_the_results": {"notes": ["This run failed a check, so its figures are only in these notes, as calculated, and aren't given as values. The non-polar structure that was found is so distant that, without a firm path to it, it says little of the polar well.", "No polarisation or barrier is given. The reference is a non-polar structure halfway to the reversed crystal, but its moments aren't the crystal's. Each atom is taken straight to a nearby place of its kind in the reversed copy, so routes on which a group turns far, and most on which layers slide, aren't tried.", "Relaxed with its symmetry held, the reference has space group P-1, and came out 174 meV per atom above the crystal.", "With its own axes and origin, it has a = 5.089 Å, b = 5.184 Å, c = 11.898 Å, alpha = 93.31°, beta = 90.01° and gamma = 117.93°, with V at 1a (0, 0, 0), V at 1b (0, 0, 0.5), V at 2i (0.2957, 0.6548, 0.1239), V at 2i (0.3364, 0.6518, 0.6804), O at 1c (0, 0.5, 0), O at 2i (0.1702, 0.3318, 0.6121), F at 1e (0.5, 0.5, 0), F at 2i (0.011, 0.6043, 0.7764), F at 2i (0.1181, 0.9256, 0.1372), F at 2i (0.2303, 0.8372, 0.5606), F at 2i (0.2921, 0.2175, 0.3954), F at 2i (0.339, 0.0152, 0.9281), F at 2i (0.4676, 0.9104, 0.2602) and F at 2i (0.4964, 0.5394, 0.8033).", "The search found only far references, which take a large shear, or a shift of over 1.2 Å for some atom or 0.56 Å as a root mean square. A real crystal may well not switch by so long a route.", "With a U this crystal's electrons have several states, which weren't searched again in the reference. That could therefore lie lower, so its energy, the well's depth and the field aren't given as values. Where a reference slides back into the crystal, it is relaxed again from a symmetric filling of the orbitals, which can leave it tens of meV per atom too high.", "The remaining notes are on the crystal's structure and ground state.", "The magnetic order is undecided, since the lowest states are too close to rank with confidence.", "The gap depends on the order: in r²SCAN+U and on the same k-points, another state, with a net moment of 1.0 μB per formula unit, has a gap that is 0.12 eV wider."]}, "run_times": {"this_property": ["The learned potential PET-OMat, screening of polarisation-switching paths (24 atoms, 2 paths): 25 s on 4 vCPUs (AMD EPYC).", "r²SCAN+U relaxation, 2 runs (24 atoms, spin-polarised): 45 s (72 k-points, 2 steps) and 1.9 min (40 k-points, 20 steps) on 16 vCPUs (AMD EPYC).", "r²SCAN+U single point (24 atoms, 168 k-points, spin-polarised): 67 s on 16 vCPUs (AMD EPYC).", "r²SCAN+U single point with band energies, 3 runs (24 atoms, 168 k-points, spin-polarised): from 57 s (bands at 15 k-points) to 1.9 min (bands at 268 k-points) on 16 vCPUs (AMD EPYC), summing to 3.9 min.", "Together these used 2.1 vCPU-hours."]}}